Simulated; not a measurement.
{"formula": "MgNiGeO4", "space_group": "Imma", "property": "electronic permittivity and Born charges", "method": {"name": "HSE06 perturbation theory, with the ions held, on the structure from r²SCAN+U (U = 2.4 eV on Ni), in its magnetic order", "program": "dft", "known_error": "In our tests of HSE06 on 15 magnetic insulators, beside four in which it gave no value or didn't finish, the electronic permittivity was typically 6% from the measured one, and no crystal's mean error was much over 10%, except in two compounds of Eu, whose values were 20 and 51% too high."}, "notes": ["The indices and the reflectance, at normal incidence, hold well below the gap and above the vibrations, and the polarisability is by Clausius and Mossotti's relation. A single permittivity is a mean over directions, and the single index and the reflectance follow from the mean electronic permittivity. The principal indices are listed lowest first, and the birefringence is their spread.", "Tensors have x along a and y in the plane of a and b, and a Born tensor is that of the atom at its site's listed position, with a row for each direction of the field. An element's sites are numbered in the structure's order.", "The structure's stability wasn't tested in HSE06.", "The remaining notes are on the crystal's structure and ground state.", "In our tests on oxides of divalent Mn or Ni, the gap in r²SCAN with a U was mostly too narrow, by up to 1.8 eV.", "r²SCAN+U can choose the wrong magnetic order, or give one to a crystal that really has none."], "caution": "Some of these results are doubtful; see the notes after them.", "structure": {"cell": {"a": 5.808, "b": 5.851, "c": 8.236}, "sites": [["Mg", "4a", 0, 0, 0], ["Ni", "4c", 0.25, 0.25, 0.25], ["Ge", "4e", 0, 0.25, 0.6227], ["O", "8h", 0, 0.0024, 0.749], ["O", "8i", 0.2488, 0.25, 0]], "relaxed_in": "r²SCAN+U (U = 2.4 eV on Ni)", "starting_structure": "a calculated one from the Alexandria database"}, "values": {"electronic_permittivity": 3.61, "refractive_index": 1.9, "principal_refractive_indices": [1.883, 1.9, 1.921], "birefringence": 0.038, "reflectance_below_the_gap": 0.096, "electronic_polarisability_Å3_per_formula_unit": 7.78, "electronic_permittivity_tensor": [[3.54, 0, 0], [0, 3.69, 0], [0, 0, 3.61]], "born_charges_e": [{"site": "Mg", "mean": 2.19, "tensor": [[2.35, 0, 0], [0, 2.0, -0.03], [0, -0.02, 2.22]]}, {"site": "Ni", "mean": 2.07, "tensor": [[1.97, 0, -0.37], [0, 2.22, 0], [-0.35, 0, 2.01]]}, {"site": "Ge", "mean": 3.45, "tensor": [[3.17, 0, 0], [0, 3.72, 0], [0, 0, 3.46]]}, {"site": "O1", "mean": -1.95, "tensor": [[-1.67, 0, 0], [0, -2.45, 0.51], [0, 0.45, -1.75]]}, {"site": "O2", "mean": -1.9, "tensor": [[-2.08, 0, 0.42], [0, -1.53, 0], [0.49, 0, -2.09]]}]}, "ground_state": {"method": "r²SCAN+U", "program": "dft", "energy_above_hull_meV_per_atom": 0, "magnetic_order": "antiferromagnetic"}, "notes_on_the_results": {"notes": ["Those differ slightly, which adds to the error of any difference between the runs, and can by itself fail a check.", "The field's k-mesh was a little too coarse. So HSE06's response is corrected by half of the change that PBEsol+U shows from that mesh to a converged one, since HSE06's electronic permittivity changed by about that share in our tests. Uncorrected, the mean electronic permittivity is 3.56."]}, "run_times": {"this_property": ["HSE06 single point (28 atoms, 8 k-points, spin-polarised): 21 s on 16 vCPUs (AMD EPYC).", "HSE06 DFPT permittivity and Born charges with their ground state (28 atoms, 8 k-points, spin-polarised): 15 min on 16 vCPUs (AMD EPYC).", "PBEsol+U single point (28 atoms, 36 k-points, spin-polarised): 19 s on 4 vCPUs (Intel Xeon).", "PBEsol+U single point (28 atoms, 150 k-points, spin-polarised): 17 s on 16 vCPUs (AMD EPYC).", "PBEsol+U single point with band energies, 2 runs (28 atoms, 150 k-points, spin-polarised): 7 s (bands at 4 k-points) and 13 s (bands at 72 k-points) on 16 vCPUs (AMD EPYC).", "PBEsol+U DFPT permittivity and Born charges with their ground state (28 atoms, 8 k-points, spin-polarised): 56 s on 16 vCPUs (AMD EPYC).", "PBEsol+U DFPT permittivity and Born charges with their ground state (28 atoms, 72 k-points, further k-points of its own for the field's response, spin-polarised): 90 s on 16 vCPUs (AMD EPYC).", "Together these used 5.0 vCPU-hours."]}}